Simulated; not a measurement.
{"formula": "VCr4Ir5", "space_group": "P4/mmm", "property": "magnetic moments under pressure", "method": {"name": "r²SCAN, from cells of slightly less and more volume with the shape and atoms relaxed, at 0 K", "program": "dft", "known_error": "In our tests of r²SCAN on three strongly magnetic metals, the net moment's fall with pressure was within 12% of the measured one in two of them, but three times too small in YFe₂, and in 29 crystals whose d ln m/d ln V was 1 or more, another meta-GGA found no magnetic order in half, and typically differed by a factor of two in the rest."}, "notes": ["r²SCAN can give V, Cr or Mn moments that are too large, or that the real metal lacks, and may then make it far too soft. In one test, on ten metals in which a third or more of the atoms were of those elements and had at least 1 μB, three bulk moduli were 24 to 43% below the measured ones, and the rest within 18%.", "The values leave out spin–orbit coupling.", "The remaining notes are on the crystal's structure and ground state.", "r²SCAN puts the magnetic metals Cr, Fe and Co too low in energy beside many of their compounds, so one that has been made can seem unstable, most of all where that element is among its competing phases.", "r²SCAN can give a metal moments that are too large, or that the real one lacks, and can choose the wrong order.", "r²SCAN's large moments on Cr made several metals' volumes over 5% too large in our tests."], "caution": "The crystal's structure or ground state is in some doubt; see the notes after the results.", "values": {"log_moment_slope_with_log_volume": 1.89, "hydrostatic_bulk_modulus_GPa": 230}, "structure": {"cell": {"a": 2.72, "c": 18.427}, "sites": [["V", "1a", 0, 0, 0], ["Cr", "2g", 0, 0, 0.1996], ["Cr", "2g", 0, 0, 0.3999], ["Ir", "1d", 0.5, 0.5, 0.5], ["Ir", "2h", 0.5, 0.5, 0.0976], ["Ir", "2h", 0.5, 0.5, 0.2996]], "relaxed_in": "r²SCAN", "starting_structure": "a calculated one from the Alexandria database"}, "ground_state": {"method": "r²SCAN", "program": "dft", "energy_above_hull_meV_per_atom": 20, "magnetic_order": "antiferromagnetic", "kind_of_order_is_decided_in_this_method": false}, "notes_on_the_results": {"notes": ["With 2% less and more volume (steps of 0.02 in ln V), and the shape and atoms relaxed, in the same magnetic order, the pressure changes by +4.83 and −4.37 GPa, which is a bulk modulus of 230 GPa. Each 1% of volume changes a by 0.35% and c by 0.29%.", "The integral of the spin density's size, which is 1.25 μB per atom, changes by −3.87% when squeezed and by +3.71% when stretched, so d ln m/d ln V is 1.89.", "The remaining notes are on the crystal's structure and ground state.", "The magnetic order is undecided, since the lowest states are too close to rank with confidence."]}, "run_times": {"this_property": ["r²SCAN relaxation in a fixed cell, 7 runs (20 atoms, 324 k-points, spin-polarised): from 52 s (1 step) to 2.5 min (4 steps) on 16 vCPUs (Intel Xeon), summing to 11 min."]}}